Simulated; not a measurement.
{"formula": "RbInCrBr6", "space_group": "P312", "property": "relaxed structure and formation energy", "method": {"name": "r²SCAN+U+rVV10 (U = 1 eV on Cr)", "program": "dft", "known_error": "On oxides and halides with a U in our tests, it missed measured formation enthalpies by 0.03 eV per atom and volumes by 2% on average. Its competing phases and elements may have used any of our builds. Put on one zero, their energies agreed within 0.13 meV per atom in nine of ten, but about one magnetic run in fifty ended in another state."}, "notes": ["A learned potential took the relaxation's first steps, and DFT finished it. No distortion of lower symmetry was looked for, except any that an order of spins or orbitals brings, so the crystal may be unstable against one.", "The hull is built from a list of measured and predicted phases of these elements, in the same method. Most of those were relaxed by a learned potential and then loosely by DFT, which in a few left the potential's cell as it was.", "The energies of the metals with a U, and of O₂, F₂ and Cl₂, each have a shift that is fitted to measured formation enthalpies.", "The formation energy is relative to bcc Rb, fcc In, Cr's fitted energy and solid Br₂.", "Our list of phases has no other structure of this formula, so none was compared.", "Its gap is called direct or indirect in the zone of the magnetic cell, which is twice as large as the crystal's primitive cell and folds its bands.", "In our tests on five chlorides and bromides, the gap in r²SCAN with a U was up to 1.5 eV too narrow.", "r²SCAN+U+rVV10 can choose the wrong magnetic order, or give one to a crystal that really has none."], "caution": "Some of these results are doubtful; see the notes after them.", "structure": {"cell": {"a": 7.055, "c": 7.238}, "sites": [["Rb", "1a", 0, 0, 0], ["In", "1d", "1/3", "2/3", 0.5], ["Cr", "1f", "2/3", "1/3", 0.5], ["Br", "6l", 0.3847, 0.038, 0.2954]], "relaxed_in": "r²SCAN+U+rVV10 (U = 1 eV on Cr)", "before_relaxation": {"source": "a calculated one from the Alexandria database", "space_group": "P312", "cell": {"a": 7.181, "c": 7.502}, "sites": [["Rb", "1a", 0, 0, 0], ["In", "1d", "1/3", "2/3", 0.5], ["Cr", "1f", "2/3", "1/3", 0.5], ["Br", "6l", 0.3884, 0.0418, 0.3038]]}}, "values": {"formation_energy_eV_per_atom": -1.106, "energy_above_hull_meV_per_atom": 127, "band_gap_eV": 0.24, "gap_is_direct": false, "least_direct_gap_eV": 0.25, "density_g_per_cm3": 3.89, "volume_Å3_per_atom": 34.67, "magnetic_order": "antiferromagnetic", "kind_of_order_is_decided_in_this_method": true, "net_moment_μB_per_formula_unit": 0.0, "dimensions_of_bonding": 3, "is_polar": false, "nearest_neighbours_Å": {"Cr–Br": 2.52, "In–Br": 2.87, "Rb–Br": 3.36}, "neighbours": {"Rb": "6 Br at 3.36 Å [RbBr₆ octahedron, angles 84 to 102°]", "In": "6 Br at 2.87 Å [InBr₆ octahedron, angles 76 to 96°]", "Cr": "6 Br at 2.52 Å [CrBr₆ octahedron]", "Br": "1 Cr at 2.52 Å, 1 In at 2.87 Å (Cr–Br–In 98°) and 1 Rb at 3.36 Å"}, "lowest_mixture_of_other_formulas": [{"formula": "Rb3In2Br9", "space_group": "P6_3/mmc", "share_of_atoms": 0.518, "formation_energy_eV_per_atom": -1.471, "structure_is_from": "Alexandria"}, {"formula": "CrBr2", "space_group": "C2/m", "share_of_atoms": 0.333, "formation_energy_eV_per_atom": -0.964, "structure_is_from": "the Materials Project"}, {"formula": "InBr3", "space_group": "C2/m", "share_of_atoms": 0.148, "formation_energy_eV_per_atom": -1.007, "structure_is_from": "the Materials Project"}], "energy_above_that_mixture_meV_per_atom": 127}, "notes_on_the_results": {"notes": ["Through its 6 Br, In shares edges with 3 Cr. Through its 6 Br, Cr shares edges with 3 In. That count leaves out Rb.", "Occupations of the d shells' natural orbitals, out of 1 for each spin, with U = 1 eV on Cr: Cr, majority 0.99 × 2, 0.98, 0.40 × 2 and minority 0.25 × 2, 0.10 × 3.", "The electrons with a U may settle in several states, and this is the lowest that a search found in this cell."]}, "run_times": {"relaxation_and_ground_state": ["The learned potential PET-OMat, first guess at the structure, which DFT may not use (9 atoms): 11 s on 4 vCPUs (AMD EPYC).", "r²SCAN+U+rVV10 single point, 13 runs (spin-polarised): from 16 s to 76 s (both of those: 9 atoms, 48 k-points) on 4 vCPUs (Intel Xeon), summing to 9.0 min.", "r²SCAN+U+rVV10 single point, 8 runs (spin-polarised): from 7 s (9 atoms, 192 k-points) to 74 s (36 atoms, 16 k-points, light settings) on 16 vCPUs, summing to 2.9 min.", "r²SCAN+U+rVV10 search for the lowest filling of the orbitals, 2 runs (spin-polarised, light settings): 22 s (9 atoms, 2×2×2 k-mesh) and 86 s (18 atoms, 4 k-points) on 4 vCPUs (Intel Xeon).", "r²SCAN+U+rVV10 relaxation (9 atoms, 4×4×4 k-mesh, spin-polarised, 9 steps): 12 s on 16 vCPUs (AMD EPYC).", "r²SCAN+U+rVV10 single point (9 atoms, 4×4×4 k-mesh, light settings): 37 s on 4 vCPUs (Intel Xeon).", "r²SCAN+U+rVV10 single point with band energies, 2 runs (18 atoms, 75 k-points, spin-polarised): 29 s (bands at 25 k-points) and 33 s (bands at 37 k-points) on 16 vCPUs (Intel Xeon).", "Together these used 1.9 vCPU-hours."]}}